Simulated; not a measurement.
{"material": "WSSe (S–W–Se from the bottom) on MoSSe (Se–Mo–S from the bottom), parallel", "series": ["One layer on MoSSe (Se–Mo–S from the bottom), parallel, on a common lattice: the upper layer changes", "WSSe (S–W–Se from the bottom) on one layer, parallel, on a common lattice: the lower layer changes"], "method": "Plane-wave PAW DFT in VASP, with static nuclei and a dipole correction, for a free-standing stack. It's relaxed in r²SCAN+rVV10 at 380 eV and 12×12 k-points, and again in each of rev-vdW-DF2, optB86b-vdW and LDA, on that method's own lattice. The layers are strained to one lattice, at which their tensions cancel, so there is no moiré. HSE06-D3(BJ) gives single points on the r²SCAN+rVV10 structures, at 350 eV and 9×9 k-points. Levels are generalised Kohn–Sham ones, on the mesh and the lines of symmetry, or for HSE06 on its mesh and at the main method's edges and valleys. Spin–orbit coupling is left out unless it's named, and starts with spin were tried in r²SCAN+rVV10. Each layer's type of structure is assumed, and it may never have been made in that form. The whole upper layer is shifted along the cell's long diagonal, and at each shift only its mean place in the plane is held. Each stacking keeps its symmetry, which in the hollows is threefold. Barriers and stresses are read from a Fourier series through those energies and slopes. Real bilayers switch by moving their walls, so the barrier gives no coercive field. The FFT grids are set by hand, so that compared runs share them, and VASP warns wherever one is under its accurate size.", "definitions": "In the eclipsed stacking the facing anions lie over each other, and the hollow ones are a third and two thirds of the cell's long diagonal from it. A stacking's letters are its planes' sites from the bottom, with capitals for the anions and a space between layers. Two layers are parallel if the sites run the same way from the first plane of each to its second. The binding energy is against the layers alone on the same lattice, per area of one interface, and a spacing is between the facing planes of atoms. The potential's step is the electrostatic potential in the vacuum above less that below, and so is positive where the dipole points up. An electron's vacuum level is that much higher below than above. The polarisation is the dipole per area, which is ε₀ times the step. The moved electrons are those that cross the middle of a gap as the layers are put together.", "known_errors": ["Against measurements, r²SCAN+rVV10's mean absolute error, as a share of their mean, is 16% for the steps of BN's and four dichalcogenides' parallel stacks of 2 to 6 layers (chiefly Wang et al., arXiv:2108.07659, and Cao et al., arXiv:2407.20303; 14 values, mostly too low; 18% in changes between like cases, with 13 of 16 the right way; mark met); 2.8% for a BN bilayer's steps up to 1.7 GPa (arXiv:2609.30491; 5 values, mostly too high; 13% in changes between like cases, with 10 of 10 the right way; mark met); 6% for the splittings at K between the layers of WSe₂ (2 values; 36% in changes between like cases, with 1 of 1 the right way; mark met); 7% for bilayers' shear modes (10 values, mostly too low; 29% in changes between like cases, with 4 of 4 the right way; mark met); 6% for their breathing modes (7 values, mostly too low; 48% in changes between like cases, with 5 of 5 the right way; mark met); 51% for a shear wall's width in WS₂ (Weston et al., arXiv:1911.12664, who don't define it; 1 value, too high; mark missed); 0.3% for hexagonal layers' lattice constants, against their bulk crystals' (11 values, mostly too high; 2.2% in changes between like cases, with 53 of 53 the right way; mark met); 1.6% for the distances between layers' middles, against their bulk crystals' (13 values, mostly too high; 3.4% in changes between like cases, with 67 of 67 the right way; mark met). The marks are our own, and were set beforehand.", "Barriers and binding energies weren't checked against measurements. In an early sample of these bilayers, the bridge's energy differs from the RPA's by 6% (40 cases, and 30% at worst) in r²SCAN+rVV10, and by 77% (40 cases, mostly above, and 124% at worst) in HSE06-D3(BJ). Neither the RPA nor HSE06-D3(BJ) has its own spacings, on which that energy depends steeply.", "The LDA has no long-range dispersion. Its binding energies in an early sample of bilayers differ from r²SCAN+rVV10's by 34% (144 cases, mostly below, and 50% at worst).", "In an early sample, Quantum ESPRESSO differs from VASP by 7% (47 cases, mostly below, and at worst −9.9 against +1.9 mV) in the step, and 11% (56 cases, mostly below, and 18% at worst) in the bridge's energy. Each such percentage is the sum of the differences' sizes over the sum of the values'. A later case can differ by more than the sample's worst.", "A Janus layer's own step differs between the codes through Quantum ESPRESSO's potentials, which were made for PBE. In one MoSSe layer its step is 11% under VASP's with PseudoDojo's and 5% over with SG15's, while harder potentials move VASP's by under 2%.", "Band edges and gaps weren't checked against measurements. These methods' gaps, HSE06's included, are usually under a free layer's quasiparticle gap."], "layers_from_the_bottom": [{"layer": "MoSSe (Se–Mo–S from the bottom)", "structure": "trigonal prismatic (H)", "r²SCAN+rVV10": {"own_lattice_constant_A": 3.236, "strain_percent": 0.02, "size_of_its_own_step_V": 0.741}}, {"layer": "WSSe (S–W–Se from the bottom)", "structure": "trigonal prismatic (H)", "r²SCAN+rVV10": {"own_lattice_constant_A": 3.237, "strain_percent": -0.02, "size_of_its_own_step_V": 0.716}}], "symmetry": "The two hollow stackings aren't related by symmetry, so they can differ in energy, and their dipoles needn't be opposite.", "lattice_constant_A": {"r²SCAN+rVV10": 3.236, "rev-vdW-DF2": 3.231, "optB86b-vdW": 3.229, "LDA": 3.186}, "binding_energy_in_the_lower_hollow_meV_per_A2": {"r²SCAN+rVV10": 21.69, "LDA": 13.15}, "stackings": {"first hollow": {"sites": "AbA BcB", "spacing_A": {"r²SCAN+rVV10": 3.089, "rev-vdW-DF2": 2.995, "optB86b-vdW": 3.015, "LDA": 2.871}, "potential's_step_mV": {"r²SCAN+rVV10": -52.8, "rev-vdW-DF2": -55.7, "optB86b-vdW": -52.7, "LDA": -71.7, "HSE06-D3(BJ)": -66.3}, "upward_force_left_on_the_upper_layer_eV_per_A_per_cell": {"HSE06-D3(BJ)": -0.135}, "electrons_moved_up_1e12_per_cm2": {"r²SCAN+rVV10": [0.93]}, "shear_mode_of_rigid_layers_per_cm": {"r²SCAN+rVV10": 17.1, "rev-vdW-DF2": 18.4, "optB86b-vdW": 17.9, "LDA": 20.6}, "breathing_mode_of_rigid_layers_per_cm": {"r²SCAN+rVV10": 29.6, "rev-vdW-DF2": 30.9, "optB86b-vdW": 30.2, "LDA": 31.6}, "gap_eV": {"r²SCAN+rVV10": 0.947, "rev-vdW-DF2": 0.897, "rev-vdW-DF2 with spin–orbit coupling": 0.878, "optB86b-vdW": 0.93, "LDA": 0.81, "HSE06": 1.333}, "valence_and_conduction_edges_against_the_vacuum_above_eV": {"r²SCAN+rVV10": [-4.833, -3.886], "rev-vdW-DF2": [-4.814, -3.916], "rev-vdW-DF2 with spin–orbit coupling": [-4.801, -3.923], "optB86b-vdW": [-4.784, -3.854], "LDA": [-4.733, -3.924], "HSE06": [-5.033, -3.7]}, "their_places": {"r²SCAN+rVV10": ["Γ, with 41% and 59% on the layers from the bottom", "K, with 100% and 0% on the layers from the bottom"], "rev-vdW-DF2 with spin–orbit coupling": ["Γ, with 42% and 58% on the layers from the bottom", "K, with 100% and 0% on the layers from the bottom"], "HSE06": ["Γ, with 40% and 60% on the layers from the bottom", "K, with 100% and 0% on the layers from the bottom"]}}, "second hollow": {"sites": "AbA CaC", "energy_over_the_first_hollow_meV_per_cell": {"r²SCAN+rVV10": -1.13, "rev-vdW-DF2": -1.27, "optB86b-vdW": -1.18, "LDA": -1.98, "HSE06-D3(BJ)": -1.67}, "spacing_A": {"r²SCAN+rVV10": 3.083, "rev-vdW-DF2": 2.989, "optB86b-vdW": 3.009, "LDA": 2.862}, "potential's_step_mV": {"r²SCAN+rVV10": 75.3, "rev-vdW-DF2": 92.7, "optB86b-vdW": 87.4, "LDA": 124.9, "HSE06-D3(BJ)": 49.6}, "upward_force_left_on_the_upper_layer_eV_per_A_per_cell": {"HSE06-D3(BJ)": -0.136}, "electrons_moved_up_1e12_per_cm2": {"r²SCAN+rVV10": [-3.1]}, "shear_mode_of_rigid_layers_per_cm": {"r²SCAN+rVV10": 17.5, "rev-vdW-DF2": 18.8, "optB86b-vdW": 18.3, "LDA": 21.2}, "breathing_mode_of_rigid_layers_per_cm": {"r²SCAN+rVV10": 29.8, "rev-vdW-DF2": 31.1, "optB86b-vdW": 30.4, "LDA": 32.0}, "gap_eV": {"r²SCAN+rVV10": 1.015, "rev-vdW-DF2": 0.974, "rev-vdW-DF2 with spin–orbit coupling": 0.928, "optB86b-vdW": 1.002, "LDA": 0.872, "HSE06": 1.396}, "valence_and_conduction_edges_against_the_vacuum_above_eV": {"r²SCAN+rVV10": [-4.777, -3.762], "rev-vdW-DF2": [-4.746, -3.772], "rev-vdW-DF2 with spin–orbit coupling": [-4.735, -3.807], "optB86b-vdW": [-4.72, -3.718], "LDA": [-4.636, -3.764], "HSE06": [-4.984, -3.587]}, "their_places": {"r²SCAN+rVV10": ["Γ, with 46% and 54% on the layers from the bottom", "K, with 100% and 0% on the layers from the bottom"], "rev-vdW-DF2 with spin–orbit coupling": ["Γ, with 48% and 52% on the layers from the bottom", "0.55 of the way from Γ to K, with 62% and 38% on the layers from the bottom"], "HSE06": ["Γ, with 44% and 56% on the layers from the bottom", "K, with 100% and 0% on the layers from the bottom"]}}, "bridge": {"sites": "midway between the hollows", "energy_over_the_first_hollow_meV_per_cell": {"r²SCAN+rVV10": 14.95, "LDA": 19.23, "HSE06-D3(BJ)": 24.66}, "spacing_A": {"r²SCAN+rVV10": 3.184, "LDA": 3.01}, "potential's_step_mV": {"r²SCAN+rVV10": 8.0, "LDA": 20.3, "HSE06-D3(BJ)": -11.3}, "upward_force_left_on_the_upper_layer_eV_per_A_per_cell": {"HSE06-D3(BJ)": -0.123}}, "eclipsed": {"sites": "AbA AbA", "energy_over_the_first_hollow_meV_per_cell": {"r²SCAN+rVV10": 72.61, "optB86b-vdW": 73.44, "LDA": 72.93, "HSE06-D3(BJ)": 128.77}, "spacing_A": {"r²SCAN+rVV10": 3.713, "rev-vdW-DF2": 3.622, "optB86b-vdW": 3.632, "LDA": 3.642}, "potential's_step_mV": {"r²SCAN+rVV10": -8.8, "rev-vdW-DF2": -3.2, "optB86b-vdW": -3.9, "LDA": -2.6, "HSE06-D3(BJ)": -25.7}, "upward_force_left_on_the_upper_layer_eV_per_A_per_cell": {"HSE06-D3(BJ)": -0.102}}}, "sliding_between_the_hollows": {"change_in_the_step_from_the_first_to_the_second_mV": {"r²SCAN+rVV10": 128.0, "rev-vdW-DF2": 148.3, "optB86b-vdW": 140.0, "LDA": 196.6, "HSE06-D3(BJ)": 116.0}, "half_the_change_in_polarisation_pC_per_m": {"r²SCAN+rVV10": 0.567, "rev-vdW-DF2": 0.657, "optB86b-vdW": 0.62, "LDA": 0.87, "HSE06-D3(BJ)": 0.513}, "methods_agree_on_that_change's_sign": "yes", "methods_agree_on_the_lower_hollow": "yes", "barrier_from_the_lower_hollow_meV_per_cell": {"r²SCAN+rVV10": 16.08, "LDA": 21.22}, "barrier_from_the_lower_hollow_meV_per_A2": {"r²SCAN+rVV10": 1.773, "LDA": 2.414}, "barrier_from_the_higher_hollow_meV_per_cell": {"r²SCAN+rVV10": 14.95, "LDA": 19.24}, "largest_shear_stress_out_of_the_lower_hollow_MPa": {"r²SCAN+rVV10": 473.0, "optB86b-vdW": 507.0, "LDA": 665.0}}, "r²SCAN+rVV10_along_the_long_diagonal": {"shift_from_the_eclipsed_stacking_A": [0.0, 0.934, 1.868, 2.335, 2.803, 3.27, 3.737, 4.671], "energy_meV_per_cell": [72.61, 46.01, 0.0, 8.59, 14.95, 7.87, -1.13, 45.85], "spacing_A": [3.713, 3.446, 3.089, 3.141, 3.184, 3.138, 3.083, 3.445], "potential's_step_mV": [-8.8, -11.4, -52.8, -32.3, 8.0, 51.0, 75.3, 9.4]}, "r²SCAN+rVV10_structure_in_the_second_hollow": {"cell_A": [[2.8026, -1.6181, 0.0], [2.8026, 1.6181, 0.0], [0.0, 0.0, 24.0]], "fractional_positions": {"Se": "0.0000 0.0000 0.3013; 0.6667 0.6667 0.6987", "Mo": "0.3333 0.3333 0.3719", "S": "0.0000 0.0000 0.4355; 0.6667 0.6667 0.5640", "W": "0.0000 0.0000 0.6278"}}, "run_times": ["r²SCAN+rVV10 relaxation in VASP, 15 runs (3 to 6 atoms): 67 to 482 s each on 8 vCPUs (AMD EPYC, Intel Xeon).", "r²SCAN+rVV10 relaxation in VASP, 6 runs (6 atoms): 194 to 516 s each on 16 vCPUs (AMD EPYC, Intel Xeon).", "r²SCAN+rVV10 single point and bands in VASP, 2 runs (6 atoms): 160 to 191 s each on 16 vCPUs (AMD EPYC).", "r²SCAN+rVV10 single points in VASP, 2 runs (6 atoms): 514 to 794 s each on 8 vCPUs (AMD EPYC).", "rev-vdW-DF2 relaxation in VASP, 18 runs (3 to 6 atoms): 28 to 253 s each on 8 vCPUs (AMD EPYC, Intel Xeon).", "rev-vdW-DF2 single point and bands in VASP, 2 runs (6 atoms): 138 to 188 s each on 8 vCPUs (AMD EPYC).", "rev-vdW-DF2 single point and bands with spin–orbit coupling in VASP, 2 runs (6 atoms): 364 to 891 s each on 16 vCPUs (AMD EPYC).", "rev-vdW-DF2 single points in VASP, 2 runs (6 atoms): 285 to 361 s each on 8 vCPUs (AMD EPYC).", "optB86b-vdW relaxation in VASP, 18 runs (3 to 6 atoms): 32 to 334 s each on 8 vCPUs (AMD EPYC, Intel Xeon).", "optB86b-vdW single point and bands in VASP, 2 runs (6 atoms): 201 to 260 s each on 8 vCPUs (AMD EPYC, Intel Xeon).", "optB86b-vdW single points in VASP, 2 runs (6 atoms): 198 to 279 s each on 8 vCPUs (AMD EPYC).", "LDA relaxation in VASP, 18 runs (3 to 6 atoms): 14 to 591 s each on 8 vCPUs (AMD EPYC, Intel Xeon).", "LDA single point and bands in VASP, 2 runs (6 atoms): 132 to 161 s each on 8 vCPUs (AMD EPYC, Intel Xeon).", "LDA single points in VASP, 2 runs (6 atoms): 99 to 175 s each on 8 vCPUs (AMD EPYC).", "HSE06-D3(BJ) single point in VASP, 4 runs (6 atoms): 771 to 1,873 s each on 32 vCPUs (AMD EPYC, Intel Xeon).", "r²SCAN+rVV10 single points with spin in VASP, 2 runs (6 atoms): 447 to 496 s each on 8 vCPUs (Intel Xeon).", "r²SCAN+rVV10 single points of the layers, together and alone, in VASP, 2 runs (6 atoms): 198 to 217 s each on 8 vCPUs (Intel Xeon)."]}